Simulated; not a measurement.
{"formula": "Ba8Y3Pt4O18", "space_group": "Pm-3m", "property": "relaxed structure and formation energy", "method": {"name": "r²SCAN", "program": "dft", "known_error": "On oxides and halides in our tests, it missed measured formation enthalpies by 0.07 eV per atom and volumes by 1% on average. Its competing phases and elements may have used any of our builds. Put on one zero, their energies agreed within 0.13 meV per atom in nine of ten, but about one magnetic run in fifty ended in another state."}, "notes": ["A learned potential took the relaxation's first steps, and DFT finished it. No distortion of lower symmetry was looked for, except any that an order of spins or orbitals brings, so the crystal may be unstable against one.", "The values with spin–orbit coupling rest on a further run, with no atom moved and the spins started along c. All the others leave it out.", "The hull is built from a list of measured and predicted phases of these elements, in the same method. Most of those were relaxed by a learned potential and then loosely by DFT, which in a few left the potential's cell as it was.", "In our tests the cohesive energies of 22 transition metals missed by 0.4 eV per atom on average, and a compound carries its elements' errors in proportion.", "The states at the Fermi level are averaged over about 0.1 eV.", "A label such as Pt1 counts that element's sites, in the structure's order.", "The formation energy is relative to bcc Ba, hcp Y (ferromagnetic in r²SCAN, unlike the real metal; the moments lower that metal by about 40 meV per Y atom), fcc Pt and O₂ molecules.", "Our list of phases has no other structure of this formula, so none was compared.", "Without a U, r²SCAN can turn an insulating oxide or halide with moments into a metal.", "r²SCAN can give a metal moments that are too large, or that the real one lacks, and can choose the wrong order."], "caution": "Some of these results are doubtful; see the notes after them.", "values": {"formation_energy_eV_per_atom": -2.536, "energy_above_hull_meV_per_atom": 1, "cohesive_energy_eV_per_atom": 5.64, "band_gap_eV": 0.0, "states_at_fermi_level_per_eV_per_atom": 0.41, "unenhanced_sommerfeld_coefficient_mJ_per_K2_per_mol_of_atoms": 0.97, "density_g_per_cm3": 6.84, "volume_Å3_per_atom": 17.91, "magnetic_order": "ferromagnetic", "kind_of_order_is_decided_in_this_method": false, "net_moment_μB_per_formula_unit": 1.0, "formation_energy_with_spin_orbit_eV_per_atom": -2.543, "band_gap_with_spin_orbit_eV": 0.0, "states_at_fermi_level_with_spin_orbit_per_eV_per_atom": 0.56, "dimensions_of_bonding": 3, "is_polar": false, "nearest_neighbours_Å": {"Pt–O": 2.0, "Y–O": 2.2, "Ba–O": 2.81}, "neighbours": {"Ba": "9 O (3 at 2.81 and 6 at 2.98 Å)", "Y": "6 O at 2.20 Å [YO₆ octahedron]", "Pt1": "6 O at 2.00 Å [PtO₆ octahedron]", "Pt2": "4 O at 2.00 Å [PtO₄ square]", "O1": "1 Pt at 2.00 Å, 1 Y at 2.20 Å and 4 Ba at 2.81 Å", "O2": "1 Pt at 2.00 Å, 1 Y at 2.20 Å and 4 Ba at 2.98 Å"}, "shortest_distances_of_other_pairs_Å": {"Ba–Pt": 3.45, "Ba–Y": 3.58, "Ba–Ba": 3.98}, "lowest_mixture_of_other_formulas": [{"formula": "Ba2PtO3", "space_group": "Immm", "share_of_atoms": 0.545, "formation_energy_eV_per_atom": -2.184, "structure_is_by_analogy": true}, {"formula": "Ba2YPtO6", "space_group": "Fm-3m", "share_of_atoms": 0.303, "formation_energy_eV_per_atom": -2.507, "structure_is_by_analogy": true}, {"formula": "Y2O3", "space_group": "Ia-3", "share_of_atoms": 0.151, "formation_energy_eV_per_atom": -3.871, "structure_is_from": "the Materials Project"}], "energy_above_that_mixture_meV_per_atom": 1}, "structure": {"cell": {"a": 8.391}, "sites": [["Ba", "8g", 0.2629, 0.2629, 0.2629], ["Y", "3c", 0, 0.5, 0.5], ["Pt", "1b", 0.5, 0.5, 0.5], ["Pt", "3d", 0.5, 0, 0], ["O", "6f", 0.262, 0.5, 0.5], ["O", "12h", 0.2378, 0.5, 0]], "relaxed_in": "r²SCAN", "before_relaxation": {"source": "a guess, made by putting other elements into another crystal's structure, and relaxing or resizing it with learned potentials", "space_group": "Pm-3m", "cell": {"a": 8.397}, "sites": [["Ba", "8g", 0.2636, 0.2636, 0.2636], ["Y", "3c", 0, 0.5, 0.5], ["Pt", "1b", 0.5, 0.5, 0.5], ["Pt", "3d", 0.5, 0, 0], ["O", "6f", 0.2621, 0.5, 0.5], ["O", "12h", 0.2385, 0.5, 0]]}}, "notes_on_the_results": {"notes": ["A rougher run with slight opposed spins ended close enough in energy to parallel spins that those may not be the lowest, so the kind of order isn't decided.", "Through its 9 O, Ba shares faces with 3 Ba, 3 Y and 1 Pt, edges with 3 Ba and 3 Pt, and corners with 9 Ba. Through its 6 O, Y shares faces with 8 Ba, and corners with 6 Pt. Through its 6 O, Pt1 shares faces with 8 Ba, and corners with 6 Y. Through its 4 O, Pt2 shares edges with 8 Ba, and corners with 4 Y.", "The relaxed crystal is itself among the listed phases, one built by analogy with a form of Ba₈Ho₃Pt₄O₁₈.", "Its Fermi level lies less than 0.1 eV below a gap of about 0.6 eV, with 1 hole between them for every 33 atoms."]}, "run_times": {"relaxation_and_ground_state": ["The learned potential PET-MAD, first guess at the structure, which DFT may not use (33 atoms): 15 s on 4 vCPUs (AMD EPYC).", "r²SCAN single point, 2 runs (33 atoms): 11 s (54 k-points, light settings) and 15 s (3×3×3 k-mesh, spin-polarised) on 4 vCPUs (AMD EPYC).", "r²SCAN single point, 8 runs: from 9 s (33 atoms, 4×4×4 k-mesh, spin-polarised, light settings) to 76 s (66 atoms, 32 k-points, spin-polarised, light settings) on 16 vCPUs, summing to 3.2 min.", "r²SCAN relaxation, 2 runs (33 atoms, 5×5×5 k-mesh): 12 s (3 steps) and 35 s (spin-polarised, 4 steps) on 16 vCPUs.", "r²SCAN single point with band energies, 3 runs (33 atoms, 256 k-points, spin-polarised): from 33 s (bands at 12 k-points) to 35 s (bands at 36 k-points) on 16 vCPUs (AMD EPYC), summing to 1.7 min.", "r²SCAN single point with density of states (33 atoms, 32 k-points, 256-point k-mesh for the density of states, spin-polarised): 33 s on 16 vCPUs (AMD EPYC).", "r²SCAN+SOC single point with density of states (33 atoms, 32 k-points, 256-point k-mesh for the density of states): 2.0 min on 16 vCPUs (AMD EPYC).", "Together these used 2.2 vCPU-hours."]}}